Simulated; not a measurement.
{"formula": "Rb2CeAcS4", "space_group": "P2/m", "property": "refractive index and optical absorption", "method": {"name": "r²SCAN+rVV10 by independent particles, moved to HSE06's gap, without excitons, local fields, phonons or spin–orbit coupling", "program": "dft", "known_error": "We have no test on magnets, and in our tests on 54 other crystals with direct gaps over 1.2 eV, it missed the refractive index measured below the gap by 3% on average."}, "notes": ["Spin–orbit coupling, which is left out, splits a partly filled f shell, and may change the gap and this spectrum markedly.", "The onsets share the error of HSE06's gap. We have no test on such magnets, and in our tests on 44 magnetic insulators of 3d metals HSE06 missed the measured gap by 0.7 eV on average.", "Coordinates of k are in the reciprocal axes of the conventional cell.", "The remaining notes are on the crystal's structure and ground state.", "r²SCAN leaves the 4f electron of trivalent Ce at the Fermi level, which can make an insulator a metal. A partly filled 4f shell has several states in r²SCAN, and a calculation can end in one that is up to 0.1 eV per atom above the lowest.", "r²SCAN+rVV10 can choose the wrong magnetic order, or give one to a crystal that really has none."], "caution": "Some of these results are doubtful; see the notes after them.", "values": {"refractive_index_at_long_wavelengths": 1.95, "electronic_permittivity": 3.81, "refractive_index_at_589_nm": 2.0, "refractive_index_at_589_nm_by_polarisation": {"perpendicular to the ab plane": 1.94, "along b": 2.03, "along a": 2.03}, "birefringence_at_long_wavelengths": 0.079, "birefringence_at_589_nm": 0.09, "abbe_number": 29, "onset_of_direct_absorption_at_1_per_μm_eV": 3.33, "onset_above_band_gap_eV": 0.13, "onset_of_direct_absorption_at_10_per_μm_eV": 5.43, "direct_absorption_at_589_nm_per_μm": 0, "efficiency_of_an_ideal_solar_cell_0.5_μm_thick_by_direct_absorption_percent": 1.5}, "structure": {"cell": {"a": 7.52, "b": 4.341, "c": 8.014, "beta": 108.22}, "sites": [["Rb", "1a", 0, 0, 0], ["Rb", "1e", 0.5, 0.5, 0], ["Ce", "1f", 0, 0.5, 0.5], ["Ac", "1g", 0.5, 0, 0.5], ["S", "2m", 0.2248, 0, 0.7006], ["S", "2n", 0.2556, 0.5, 0.2948]], "relaxed_in": "r²SCAN+rVV10", "starting_structure": "a calculated one from the Alexandria database"}, "ground_state": {"method": "r²SCAN+rVV10", "program": "dft", "energy_above_hull_meV_per_atom": 7, "magnetic_order": "ferromagnetic", "kind_of_order_is_decided_in_this_method": false}, "notes_on_the_results": {"notes": ["Every transition is moved up by 2.23 eV, which makes the least direct gap 3.19 eV, as in HSE06. That is also its band gap.", "The transition across r²SCAN+rVV10's least direct gap, at the zone-boundary point k = (0, 0.5, 0.5), is forbidden or nearly so: its Kane energy 2|p|²/m is under 0.01 eV. No transition at that point up to 3.0 eV higher has a mean Kane energy of 1 eV.", "Some polarisation reaches 1 per μm at 3.22 eV, but from 4.47 to 5.26 eV none does, and only at 5.33 eV do they all. The first polarisation lies nearly perpendicular to the bc plane and the last at 44° from c, 41° apart. In between, the strongest absorption falls back to 0.31 per μm, at 5.18 eV.", "Up to 10 eV, the mean ε₂, smoothed by 0.1 eV, has peaks of 4.3 at 6.6 eV and 6.6 at 9.0 eV.", "Sunlight (AM1.5G) offers 1.1 mA/cm² above the band gap of 3.19 eV, of which a film 500 nm thick on a mirror, with no reflection at its front, absorbs 0.6. With only the radiative loss of a perfect absorber with that gap, a film's efficiency would be 1.5%. That is as uncertain as the absorption near the edge.", "The shift exceeds the gap that it corrects, so the strength of the absorption near the edge is uncertain. Where that absorption is strong, the index is uncertain too, even at long wavelengths. In a magnet one shift for all transitions is crude, and those within an ion's own shell, which colour many such crystals, are missing. r²SCAN+rVV10 misplaces the f levels of Ce, so the transitions from or to them are unreliable.", "A weaker band lies below the main absorption, and the onset at 1 per μm may be either's.", "The remaining notes are on the crystal's structure and ground state.", "The magnetic order is undecided, since the lowest states are too close to rank with confidence.", "The gap depends on the order: in r²SCAN+rVV10 and on the same k-points, another state, with opposed spins and no net moment, has a gap that is 0.10 eV wider.", "Beside the open 4f shell of trivalent Ce, the gap in r²SCAN+rVV10 usually opens at the 4f levels, and one of this size was typically a third of HSE06's in our tests."]}, "run_times": {"this_property": ["HSE06 single point with band energies (8 atoms, 45 k-points, bands at 8 k-points, spin-polarised): 6.2 min on 16 vCPUs (AMD EPYC).", "r²SCAN+rVV10 single point with independent-particle optics, 2 runs (8 atoms, 168 k-points, spin-polarised): 41 s (1 k-point for the optics, 38 empty bands) and 6.8 min (68 empty bands, k·p interpolation between the k-points) on 16 vCPUs.", "Together these used 3.6 vCPU-hours."]}}